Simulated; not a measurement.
{"formula": "IrAsS", "space_group": "Pca2_1", "property": "electronic permittivity and Born charges", "method": {"name": "HSE06 perturbation theory, with the ions held, on the structure from r²SCAN", "program": "dft", "known_error": "In our tests of HSE06 on 19 crystals without moments, the electronic permittivity was typically 2% from the measured one, and at worst 35% too low."}, "notes": ["The indices and the reflectance, at normal incidence, hold well below the gap and above the vibrations, and the polarisability is by Clausius and Mossotti's relation. A single permittivity is a mean over directions, and the single index and the reflectance follow from the mean electronic permittivity. The principal indices are listed lowest first, and the birefringence is their spread.", "Tensors have x along a and y in the plane of a and b, and a Born tensor is that of the atom at its site's listed position, with a row for each direction of the field.", "The structure's stability wasn't tested in HSE06.", "The values leave out spin–orbit coupling.", "The remaining notes are on the crystal's structure and ground state.", "The gap in r²SCAN is typically 20 to 30% too narrow, by our tests."], "caution": "Some of these results are doubtful; see the notes after them.", "structure": {"cell": {"a": 5.811, "b": 5.815, "c": 5.807}, "sites": [["Ir", "4a", 0.0015, 0.2459, 0], ["As", "4a", 0.1167, 0.6336, 0.1162], ["S", "4a", 0.1129, 0.1355, 0.3871]], "relaxed_in": "r²SCAN", "starting_structure": "a calculated one from the Open Quantum Materials Database"}, "values": {"electronic_permittivity": 12.4, "refractive_index": 3.53, "principal_refractive_indices": [3.513, 3.529, 3.543], "birefringence": 0.031, "reflectance_below_the_gap": 0.312, "electronic_polarisability_Å3_per_formula_unit": 9.28, "electronic_permittivity_tensor": [[12.5, 0, 0], [0, 12.3, 0], [0, 0, 12.6]], "born_charges_e": [{"site": "Ir", "mean": -3.02, "tensor": [[-3.02, -0.39, 0.5], [-0.48, -3.05, 0.45], [0.44, 0.57, -3.0]]}, {"site": "As", "mean": 2.84, "tensor": [[2.88, -0.11, 0.44], [-0.47, 2.73, -0.38], [0.16, -0.3, 2.92]]}, {"site": "S", "mean": 0.18, "tensor": [[0.15, -0.34, -0.18], [-0.19, 0.32, 0.06], [-0.25, 0.36, 0.07]]}]}, "ground_state": {"method": "r²SCAN", "program": "dft", "energy_above_hull_meV_per_atom": 0, "magnetic_order": "none"}, "notes_on_the_results": {"notes": ["Those differ slightly, which adds to the error of any difference between the runs, and can by itself fail a check.", "The field's k-mesh was a little too coarse. So HSE06's response is corrected by two thirds of the change that r²SCAN shows from that mesh to a converged one, since HSE06's electronic permittivity changed by about that share in our tests. Uncorrected, the mean electronic permittivity is 12.09."]}, "run_times": {"this_property": ["HSE06 single point (12 atoms, 3×3×3 k-mesh): 19 s on 16 vCPUs (AMD EPYC).", "HSE06 DFPT permittivity and Born charges with their ground state (12 atoms, 3×3×3 k-mesh): 17 min on 16 vCPUs (Intel Xeon).", "r²SCAN DFPT permittivity and Born charges with their ground state (12 atoms, 3×3×3 k-mesh): 2.3 min on 4 vCPUs (AMD EPYC).", "r²SCAN DFPT permittivity and Born charges with their ground state (12 atoms, 96 k-points, further k-points of its own for the field's response): 28 s on 16 vCPUs (AMD EPYC).", "Together these used 5.0 vCPU-hours."]}}